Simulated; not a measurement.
{"formula": "MgMnGa2", "space_group": "P4/mmm", "property": "magnetic ground state among collinear orders", "method": {"name": "r²SCAN", "program": "dft", "known_error": "On metals of V to Ni other than oxides and halides in our tests, it told rightly whether a magnet has a net moment or is an antiferromagnet in 82 of 96, made strong magnets' net moments 14% too large on average, and gave moments to 13 of 22 that have no magnetic order. Its competing phases and elements may have used any of our builds. Put on one zero, their energies agreed within 0.13 meV per atom in nine of ten, but about one magnetic run in fifty ended in another state."}, "notes": ["The moments are spins alone, and a site's is that within a sphere whose radius is about 0.4 of its atom's shortest bond.", "Plain r²SCAN's moments in the antiferromagnetic metals that we tested were about right where the measured ones are large, but 1 to 2 μB too high where those are about 2 μB or less. Plain r²SCAN also gives moments, small or large, to many metals that have no magnetic order."], "caution": "Some of these results are doubtful; see the notes after them.", "structure": {"cell": {"a": 2.881, "c": 7.814}, "sites": [["Mg", "1a", 0, 0, 0], ["Mn", "1b", 0, 0, 0.5], ["Ga", "2h", 0.5, 0.5, 0.2716]], "relaxed_in": "r²SCAN", "starting_structure": "a calculated one from the Alexandria database"}, "values": {"magnetic_order": "antiferromagnetic", "kind_of_order_is_decided_in_this_method": false, "net_moment_μB_per_formula_unit": 0.0, "site_moments_μB": {"Mn": [3.62, -3.62], "Ga": [0.06, -0.06]}, "list_of_orders": [{"order": "parallel spins", "energy_meV_per_magnetic_atom": 0}, {"order": "the ground state's order (spins opposed in none of the Mn–Mn pairs at 2.90 Å and all at 7.71 Å)", "energy_meV_per_magnetic_atom": 1.7}, {"order": "spins opposed in half of the Mn–Mn pairs at 2.90 Å and all at 7.71 Å", "energy_meV_per_magnetic_atom": 55}, {"order": "spins opposed in all of the Mn–Mn pairs at 2.90 Å and all at 7.71 Å", "energy_meV_per_magnetic_atom": 60}]}, "ground_state": {"method": "r²SCAN", "program": "dft", "energy_above_hull_meV_per_atom": 66}, "notes_on_the_results": {"notes": ["By their coarse meshes of k-points, the list's energies can be several meV off.", "The magnetic order is undecided, since the lowest states are too close to rank with confidence. One of them has a net moment of 3.6 μB per formula unit, and the values are for another. Spins are parallel out to 6.44 Å, and opposed in all of the Mn–Mn pairs at 7.81 Å and in none at 8.15 Å. The spins form alternating (001) layers, 7.8 Å apart.", "This is the lowest state found from eight collinear starts. The list's distances and energies, per Mn, are from rougher runs with fewer k-points, on the structure relaxed from parallel spins. With the two compared states relaxed and with the full k-points, this state lies 1.7 meV per Mn below parallel spins. The list leaves out further states, from +77 up."]}}